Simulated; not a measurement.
{"formula": "ScAl7N8", "space_group": "Cm", "property": "a dopant's or impurity's charge states, levels and formation energy", "of": {"defect": "In on Al's site", "site": ["Al", "2a", 0.5068, 0, 0.0055]}, "series": ["Guests on Al's site in ScAl7N8 (Cm)", "In on Al's site in different crystals"], "results": {"r²SCAN": {"method": {"name": "r²SCAN supercell at one k-point, searched from several starting structures in PBEsol, corrected for its size, and set against HSE06's band edges, with the energies of the states that are stable or nearly so from a larger supercell of 128 atoms", "program": "VASP 6.6.1 for the supercells and the alignment of the band edges, and our DFT code for the host's permittivities, gap in HSE06 and competing phases, with our own scripts for the search, the relaxations and the size correction", "known_error": "As it's run here, against 16 measured levels of s and p elements on a site (12 in Si or Ge), this method was 0.09 eV off on average, or 7% of the gap (34% at worst), where guessing mid-gap is 31% off. That passed our mark. It gave no value for 2 more. The tests of the method as it's run here weren't blind: the calculation, and our rules for which values count, were refined after results on those cases had been seen, though nothing was fitted to them. Formation energies were checked only for 8 interstitial 3d metals in Si, and were 0.43 eV (16%) from measured ones on average, and mostly too low.", "formation_energies": "They are VASP's, all lowered by 0.07 eV, which is our DFT code's difference from it on single points at a charge of 0, each with its own elements. That is because VASP's PAW files here are lighter."}, "values": {"host_band_gap_in_HSE06_eV": 5.35, "stable_charges": [0, -1, -2], "transition_levels": [{"charges": "0/-1", "above_valence_band_eV": 5.15, "below_conduction_band_eV": 0.2}, {"charges": "-1/-2", "above_valence_band_eV": 5.26, "below_conduction_band_eV": 0.08}], "formation_energy_with_fermi_level_at_valence_band_top_eV": {"0": 1.1, "-1": 6.25, "-2": 11.51, "-3": 17.16, "-4": 23.2}, "formation_energy_with_fermi_level_in_mid_gap_eV": 1.1, "growth_for_these_energies": {"favours_the_defect": "most", "chemical_potentials_from_elements_at_0_K_eV": {"In": 0.0, "Al": -2.23}, "in_equilibrium_with": ["the phases into which the crystal would decompose, in its place", "elemental In", "N₂ gas at 1000 K and 1 bar", "solid AlN from the Materials Project"]}, "unpaired_electrons": {"0": 0, "-1": 1, "-2": 0}}, "bader_charges": {"method": "Bader's partition of r²SCAN's density in our DFT code, on VASP's structures and spins, in units of e. They are usually much smaller than formal charges.", "by_the_cell's_charge": {"0": {"guest": 1.54, "atom_that_it_replaces": 2.5, "nearest_neighbours": [{"element": "N", "count": 4, "mean_charge": -2.18, "in_the_perfect_crystal": -2.42}]}, "−1": {"guest": 1.08, "atom_that_it_replaces": 2.5, "nearest_neighbours": [{"element": "N", "count": 4, "mean_charge": -2.21, "in_the_perfect_crystal": -2.42}]}, "−2": {"guest": 0.56, "atom_that_it_replaces": 2.5, "nearest_neighbours": [{"element": "N", "count": 4, "mean_charge": -2.26, "in_the_perfect_crystal": -2.42}]}}}, "second_code": {"method": "Our DFT code repeated the stable states in r²SCAN as single points on VASP's structures and spins, with its own PAW files and its own energies of the elements. It then searched each for a lower electronic state, with the spin free and the atoms held. The structures, the band edges, any change in a larger supercell and any hydrogen-like estimate are taken from the first calculation, so those aren't checked. For a localised carrier only the closed shell at its structure was repeated, since its energy is taken from that.", "levels_above_valence_band": {"(0/−1)": {"VASP_eV": 5.15, "dft_eV": 5.15, "difference_as_percent_of_the_gap": 0.1}, "(−1/−2)": {"VASP_eV": 5.26, "dft_eV": 5.26, "difference_as_percent_of_the_gap": -0.1}}, "formation_energy_from_the_elements_in_mid_gap": {"VASP_eV": 3.4, "dft_eV": 3.33, "difference_as_percent": -2.1}, "search_by_charge": {"0": "It found no state more than 0.05 eV lower.", "−1": "It found no state more than 0.05 eV lower.", "−2": "It found no state more than 0.05 eV lower."}}, "g0w0": {"method": "Our DFT code ran G₀W₀ from r²SCAN, without spin–orbit coupling, on the host's own cell, with a k-mesh of 3×3×3, and on the defect's closed shells, with the supercell's 64 sites and one k-point. A closed shell's quasiparticle gives the level with the atoms held, and our own code corrects that for the cell's size, taking its charge as a point. VASP's energy of the relaxation that follows is added where an electron leaves, and subtracted where one arrives. A level that takes several electrons at once is the mean of its steps. These levels weren't converged in the cell's size or checked against measurements, and a d or f level can depend strongly on the functional from which G₀W₀ starts.", "host's_gap_eV": 5.98, "levels": {"(0/−1)": {"r²SCAN's_level_as_percent_of_HSE06's_gap": 96, "G₀W₀'s_level_above_its_valence_band_eV": 5.51, "as_percent_of_its_gap": 92, "steps": [{"from_charge": 0, "to_charge": -1, "G₀W₀'s_level_with_the_atoms_held_eV": 6.29, "r²SCAN's_relaxation_energy_eV": 0.88, "change_in_a_larger_supercell_eV": 0.1}]}, "(−1/−2)": {"r²SCAN's_level_as_percent_of_HSE06's_gap": 98, "G₀W₀'s_level_above_its_valence_band_eV": 5.48, "as_percent_of_its_gap": 92, "steps": [{"from_charge": -2, "to_charge": -1, "G₀W₀'s_level_with_the_atoms_held_eV": 4.21, "r²SCAN's_relaxation_energy_eV": 1.08, "change_in_a_larger_supercell_eV": 0.19}]}}}}, "HSE06": {"method": {"name": "HSE06 supercell at one k-point, with the atoms relaxed from where r²SCAN left them after a search in PBEsol, and corrected for its size, with r²SCAN's changes of energy in a larger supercell of 128 atoms", "program": "Our DFT code, after the semilocal runs in VASP 6.6.1, with our own scripts for the search, the relaxations and the size correction", "known_error": "As it's run here, against 18 measured levels of s and p elements on a site (13 in Si or Ge), this method was 0.08 eV off on average, or 9% of the gap (36% at worst), and mostly too high, where guessing mid-gap is 32% off. That passed our mark. The tests of the method as it's run here weren't blind: the calculation, and our rules for which values count, were refined after results on those cases had been seen, though nothing was fitted to them."}, "values": {"host_band_gap_eV": 5.35, "stable_charges": null, "transition_levels": [{"charges": "+1/0", "above_valence_band_eV": null, "below_conduction_band_eV": null}, {"charges": "0/-1", "above_valence_band_eV": 5.16, "below_conduction_band_eV": 0.18}, {"charges": "-1/-2", "above_valence_band_eV": 5.19, "below_conduction_band_eV": 0.15}], "capture_of_a_carrier": {"charge_before": -1, "captures": "hole", "zero_phonon_line_eV": 5.16, "relaxation_energy_eV": 0.99, "mean_phonon_energy_meV": 65, "huang_rhys_factor": 15.2, "classical_barrier_to_nonradiative_capture_eV": 4.4, "emission_peak_if_radiative_eV": 4.17, "emission_width_at_300_K_eV": 0.65}}}, "DD-RSH-CAM": {"method": {"name": "DD-RSH-CAM supercell at one k-point, with the atoms relaxed from where r²SCAN left them after a search in PBEsol, and corrected for its size, with r²SCAN's changes of energy in a larger supercell of 128 atoms", "program": "Our DFT code, after the semilocal runs in VASP 6.6.1, with our own scripts for the search, the relaxations and the size correction", "known_error": "As it's run here, against 16 measured levels of s and p elements on a site (13 in Si or Ge), this method was 0.10 eV off on average, or 10% of the gap (42% at worst), and mostly too high, where guessing mid-gap is 31% off. That passed our mark. It gave no value for 2 more. The tests of the method as it's run here weren't blind: the calculation, and our rules for which values count, were refined after results on those cases had been seen, though nothing was fitted to them."}, "values": {"host_band_gap_eV": 6.0, "stable_charges": null, "transition_levels": [{"charges": "+1/0", "above_valence_band_eV": null, "below_conduction_band_eV": null}, {"charges": "0/-1", "above_valence_band_eV": 5.71, "below_conduction_band_eV": 0.3}, {"charges": "-1/-2", "above_valence_band_eV": 5.79, "below_conduction_band_eV": 0.22}]}}}, "formation_energy_from_the_elements_in_mid_gap": {"about": "The guest comes from its element at 0 K, and any atom that it replaces returns to its own, so no compound limits their chemical potentials. The Fermi level is in the middle of HSE06's gap, and each method has its own lowest charge there. The elements have r²SCAN's structures and magnetic orders in each method, but for weak moments and moves worth under 0.05 eV, and any change that r²SCAN found in a larger supercell is added in each. Unless it's noted otherwise, the r²SCAN and rev-vdW-DF2 values are VASP's, shifted by our DFT code's difference from it on single points in r²SCAN. The HSE06 value comes from the same code and supercells as its levels, with no dispersion forces. The rev-vdW-DF2 value comes from single points in VASP on r²SCAN's structures and spins, at each charge within 0.5 eV of the lowest in r²SCAN. HSE06's and rev-vdW-DF2's formation energies haven't been checked against measurements.", "r²SCAN": {"program": "VASP, shifted towards our DFT code", "charge": 0, "energy_eV": 3.33}, "HSE06": {"program": "our DFT code", "charge": 0, "energy_eV": 3.39, "by_charge_with_fermi_level_at_valence_band_top_eV": {"0": 3.39, "−1": 8.55, "−2": 13.74}}, "rev-vdW-DF2": {"program": "VASP, shifted towards our DFT code", "charge": 0, "energy_eV": 3.48}, "agreement": {"on_the_sign": "they agree", "spread_eV": 0.15, "spread_as_percent_of_the_mean_size": 4}}, "explaining_quantities": {"about": "These are for the first supercell, and the charges that came out stable, except those whose energy is only an estimate. Each functional relaxes from the last one's structure, and stops once it's predicted to gain under 8 meV more (16 in r²SCAN, after its first step), so distances may be a few hundredths of an Å off its own minimum, or still the last one's. One k-point can split bonds that should be equal, by as much as 6% for a soft centre in a narrow gap, and so a splitting of that size doesn't show a real distortion. A guest's move off its site may be false too. Orbitals are Kohn–Sham ones at the supercell's one k-point, which misses the band edges, and count from that functional's own valence-band top with no correction for the cell's charge, so they aren't transition levels. The nearest atoms needn't all be bonded.", "host_band_edges_on_r²SCAN's_structure_with_the_mean_potentials_aligned": {"r²SCAN": {"valence_band_top_eV": 0.0, "conduction_band_bottom_eV": 4.67}, "HSE06": {"valence_band_top_eV": -0.62, "conduction_band_bottom_eV": 4.72}}, "host_static_permittivity_in_r²SCAN_principal_values": [8.4, 10.1], "r²SCAN": {"moments_and_shares": "within VASP's atomic spheres", "nearest_atoms_of_the_replaced_atom_Å": {"N": [1.87, 1.87, 1.93, 1.95]}, "by_charge": {"+1": {"is_settled": false, "nearest_atoms_Å": {"N": [2.09, 2.12, 2.12, 2.17]}, "guest_off_its_site_Å": 0.06, "largest_move_of_a_host_atom_Å": 0.25, "percent_of_the_trapped_carrier_on_the_guest": 1}, "0": {"nearest_atoms_Å": {"N": [2.08, 2.08, 2.12, 2.18]}, "guest_off_its_site_Å": 0.03, "largest_move_of_a_host_atom_Å": 0.23, "the_cell's_moment_μB": 0, "highest_filled_orbital": {"eV": 0.0, "percent_on_the_guest": 2}, "lowest_empty_orbital": {"eV": 4.87, "percent_on_the_guest": 19}}, "-1": {"nearest_atoms_Å": {"N": [2.14, 2.17, 2.21, 2.35]}, "guest_off_its_site_Å": 0.18, "largest_move_of_a_host_atom_Å": 0.43, "the_cell's_moment_μB": 1, "moment_on_the_guest_μB": 0.15, "highest_filled_orbital": {"eV": 3.55, "percent_on_the_guest": 26}, "lowest_empty_orbital": {"eV": 4.49, "percent_on_the_guest": 26}}, "-2": {"nearest_atoms_Å": {"N": [2.2, 2.21, 2.51, 2.67]}, "guest_off_its_site_Å": 0.17, "largest_move_of_a_host_atom_Å": 0.89, "the_cell's_moment_μB": 0, "highest_filled_orbital": {"eV": 3.08, "percent_on_the_guest": 30}, "lowest_empty_orbital": {"eV": 4.73, "percent_on_the_guest": 22}}}}, "HSE06": {"moments_and_shares": "Hirshfeld's and Voronoi's, in our DFT code", "nearest_atoms_of_the_replaced_atom_Å": {"N": [1.88, 1.88, 1.93, 1.96]}, "by_charge": {"+1": {"is_settled": false, "nearest_atoms_Å": {"N": [2.07, 2.1, 2.11, 2.16]}, "guest_off_its_site_Å": 0.06, "largest_move_of_a_host_atom_Å": 0.23, "the_cell's_moment_μB": 1, "moment_on_the_guest_μB": 0.01, "highest_filled_orbital": {"eV": 0.0, "percent_on_the_guest": 2}, "lowest_empty_orbital": {"eV": 1.07, "percent_on_the_guest": 1}}, "0": {"is_settled": false, "nearest_atoms_Å": {"N": [2.09, 2.09, 2.13, 2.18]}, "guest_off_its_site_Å": 0.03, "largest_move_of_a_host_atom_Å": 0.24, "the_cell's_moment_μB": 0, "highest_filled_orbital": {"eV": -0.02, "percent_on_the_guest": 2}, "lowest_empty_orbital": {"eV": 5.71, "percent_on_the_guest": 16}}, "-1": {"is_settled": false, "nearest_atoms_Å": {"N": [2.14, 2.17, 2.2, 2.34]}, "guest_off_its_site_Å": 0.16, "largest_move_of_a_host_atom_Å": 0.42, "the_cell's_moment_μB": 1, "moment_on_the_guest_μB": 0.23, "highest_filled_orbital": {"eV": 3.96, "percent_on_the_guest": 23}, "lowest_empty_orbital": {"eV": 5.4, "percent_on_the_guest": 21}}, "-2": {"is_settled": false, "nearest_atoms_Å": {"N": [2.2, 2.2, 2.52, 2.69]}, "guest_off_its_site_Å": 0.17, "largest_move_of_a_host_atom_Å": 0.91, "the_cell's_moment_μB": 0, "highest_filled_orbital": {"eV": 3.29, "percent_on_the_guest": 26}, "lowest_empty_orbital": {"eV": 5.47, "percent_on_the_guest": 19}}}}, "DD-RSH-CAM": {"moments_and_shares": "Hirshfeld's and Voronoi's, in our DFT code", "nearest_atoms_of_the_replaced_atom_Å": {"N": [1.87, 1.87, 1.94, 1.96]}, "by_charge": {"+1": {"is_settled": false, "nearest_atoms_Å": {"N": [2.09, 2.1, 2.12, 2.17]}, "guest_off_its_site_Å": 0.04, "largest_move_of_a_host_atom_Å": 0.24, "the_cell's_moment_μB": 1, "moment_on_the_guest_μB": 0.0, "highest_filled_orbital": {"eV": -0.02, "percent_on_the_guest": 2}, "lowest_empty_orbital": {"eV": 2.21, "percent_on_the_guest": 0}}, "0": {"is_settled": false, "nearest_atoms_Å": {"N": [2.09, 2.09, 2.13, 2.18]}, "guest_off_its_site_Å": 0.03, "largest_move_of_a_host_atom_Å": 0.24, "the_cell's_moment_μB": 0, "highest_filled_orbital": {"eV": -0.04, "percent_on_the_guest": 2}, "lowest_empty_orbital": {"eV": 6.53, "percent_on_the_guest": 15}}, "-1": {"is_settled": false, "nearest_atoms_Å": {"N": [2.14, 2.17, 2.21, 2.34]}, "guest_off_its_site_Å": 0.16, "largest_move_of_a_host_atom_Å": 0.42, "the_cell's_moment_μB": 1, "moment_on_the_guest_μB": 0.22, "highest_filled_orbital": {"eV": 4.09, "percent_on_the_guest": 24}, "lowest_empty_orbital": {"eV": 6.27, "percent_on_the_guest": 20}}, "-2": {"is_settled": false, "nearest_atoms_Å": {"N": [2.2, 2.2, 2.52, 2.71]}, "guest_off_its_site_Å": 0.15, "largest_move_of_a_host_atom_Å": 0.91, "the_cell's_moment_μB": 0, "highest_filled_orbital": {"eV": 3.5, "percent_on_the_guest": 27}, "lowest_empty_orbital": {"eV": 6.36, "percent_on_the_guest": 19}}}}}, "structure": {"host": {"relaxed_in": "r²SCAN", "relaxed_by": "our DFT code", "cell": {"a": 10.037, "b": 6.322, "c": 7.426, "beta": 132.42}, "sites": [["Sc", "2a", 0, 0, 0], ["Al", "2a", 0.0914, 0, 0.6677], ["Al", "2a", 0.5068, 0, 0.0055], ["Al", "2a", 0.5827, 0, 0.6645], ["Al", "4b", 0.2545, 0.253, 0.5017], ["Al", "4b", 0.3413, 0.2476, 0.1728], ["N", "2a", 0.2063, 0, 1.0004], ["N", "2a", 0.2828, 0, 0.6684], ["N", "2a", 0.7005, 0, 0.0034], ["N", "2a", 0.7621, 0, 0.6476], ["N", "4b", 0.0329, 0.2643, 0.1804], ["N", "4b", 0.4455, 0.2523, 0.5034]], "starting_structure": "an ordered model of a disordered alloy, made by putting other elements into a structure from the Materials Project or the Crystallography Open Database and relaxing it with the learned potential PET-OMat"}, "defect_in_r²SCAN": {"supercell_vectors_Å": [[-5.012, 6.322, 5.48], [5.012, 6.322, -5.48], [-5.026, 6.322, -5.484]], "the_16_nearest_atoms_from_the_guest_by_charge_Å": {"+1, not settled": [["N", -0.73, 1.61, 1.11], ["N", -0.75, -1.59, 1.18], ["N", -0.66, -0.04, -2.01], ["N", 2.17, -0.03, 0.03], ["N", -3.01, -0.03, 0.02], ["Al", 2.51, -0.04, -1.86], ["Al", -2.55, -0.04, -1.84], ["Sc", -0.07, 3.16, 0.02], ["Al", 2.56, 1.59, 0.98], ["Sc", -0.1, -3.17, 0.05], ["Al", -2.59, 1.56, 0.98], ["Al", -0.03, 1.57, -2.77], ["Al", 2.56, -1.65, 0.98], ["Al", 0.0, 1.6, 2.79], ["Al", -0.03, -1.64, -2.77], ["Al", -2.63, -1.61, 0.99]], "0": [["N", -0.7, -1.62, 1.09], ["N", -0.7, 1.62, 1.09], ["N", -0.63, 0.0, -2.02], ["N", 2.18, 0.0, 0.01], ["N", -2.99, 0.0, -0.01], ["Al", -2.52, 0.0, -1.87], ["Al", 2.52, 0.0, -1.87], ["Al", -2.56, -1.59, 0.97], ["Al", -2.56, 1.59, 0.96], ["Sc", -0.04, -3.17, 0.0], ["Sc", -0.04, 3.17, 0.0], ["Al", 2.57, -1.61, 0.96], ["Al", 2.58, 1.61, 0.96], ["Al", 0.0, -1.59, 2.79], ["Al", -0.02, -1.61, -2.78], ["Al", -0.02, 1.62, -2.78]], "-1": [["N", -0.72, 1.69, 1.11], ["N", -0.86, -1.54, 1.27], ["N", -0.74, 0.2, -2.07], ["N", 2.34, 0.19, 0.07], ["Sc", -0.06, -2.92, 0.05], ["Al", -0.05, -1.44, -2.68], ["N", -3.07, 0.14, 0.03], ["Al", 2.5, 0.15, -1.83], ["Al", 2.55, -1.45, 1.0], ["Al", -2.59, 0.16, -1.82], ["Al", -2.66, -1.44, 1.03], ["Al", -0.05, -1.45, 2.88], ["Al", -2.58, 1.7, 1.0], ["Sc", -0.08, 3.27, 0.05], ["Al", -0.06, 1.78, -2.75], ["Al", 2.58, 1.78, 1.03]], "-2": [["N", -0.75, -1.61, 1.3], ["N", -0.76, 1.59, 1.32], ["N", 2.5, -0.02, 0.2], ["N", -0.9, -0.03, -2.52], ["Al", 2.46, -0.02, -1.71], ["N", -3.01, -0.02, 0.06], ["Sc", -0.06, 3.03, 0.14], ["Sc", -0.06, -3.08, 0.14], ["Al", -0.05, 1.6, -2.68], ["Al", -0.06, -1.65, -2.7], ["Al", -2.6, -0.02, -1.84], ["Al", -2.58, 1.54, 1.09], ["Al", -2.58, -1.57, 1.09], ["Al", 2.62, 1.59, 1.11], ["Al", 2.62, -1.63, 1.11], ["Al", -0.02, 1.55, 2.97]]}}}, "notes": {"on all the methods": ["Charges from +2 to −4 were calculated, in a supercell of 64 atoms whose images lie 9.8 Å apart. There, at one mean-value k-point, away from Γ, VASP relaxed 135 defect structures with PBEsol, and then, with r²SCAN, the best at each charge that the defect held. A relaxation stops, often at its first step in the second functional, once it is predicted to gain under 4 meV more in the first or 8 meV in the second (16 after its first step), and that gain is counted. One that runs out of steps may have up to 50 meV left. The size correction (after Kumagai and Oba) uses a static permittivity of 8.4 to 10.1 by axis. Of the structures in PBEsol, 16 began from random distortions on the reported site, at charges of 0, −1, −2 and −3. Where PBEsol left other forms near the best there, the lowest few were relaxed in r²SCAN too. Last, five in PBEsol began from the best structure of a nearby charge. That stage found no clearly lower state that is counted. Since the first supercell's size can decide between close structures, two more of them, at charges of −1 and −2, were relaxed in r²SCAN in a larger one too. No clearly lower state came of that. Each of three sites of Al had its own search through the charges. The numbers here are for the site Al2, on which the defect costs least in r²SCAN, to within 0.1 eV, in mid-gap. Of the five sites that Al has, only three were calculated.", "That near the conduction-band bottom, and at so high a charge, (−1/−2) may not lie in the gap at all, given the error of the correction for the cell's size.", "The levels on the other sites are only for information, and are from r²SCAN's energies in the first supercell, counted from HSE06's valence-band top. On Al1 it costs 0.03 eV more in mid-gap, and has (+1/0) at 0.30 eV; (0/−2) at 5.32 eV. On Al4 it costs 0.34 eV more in mid-gap, and has (+1/0) at 0.40 eV; (0/−1) at 5.24 eV.", "An electron that might trap itself beside it wasn't sought.", "Only the nearest neighbours are listed, so longer bonds may be left out.", "An element's sites are numbered in the order in which the structure lists them.", "Every value leaves out spin–orbit coupling, which in r²SCAN hardly changes the host's gap.", "The host was relaxed with its symmetry kept. On a coarser k-mesh that both codes took, VASP's gap with the supercell's PAW files differs from our DFT code's in HSE06 by −0.011 eV (−0.2%), and in DD-RSH-CAM by −0.051 eV (−0.8%). The conduction-band bottom is set by our DFT code's gap, so depths below it from VASP's cells would change by as much against VASP's own.", "DD-RSH-CAM's share of exact exchange comes from the electronic permittivity in r²SCAN, and wasn't made self-consistent. Fitted to the screening in the random-phase approximation on r²SCAN's bands, its inverse range is 1.42 Å⁻¹.", "The search can still miss a lower structure. In 91 settled defects of a random sample, twelve further random starting structures at each charge that they held lowered the least energy at some Fermi level by over 0.1 eV in 11, in r²SCAN's first supercell. The median of those falls was 0.4 eV (17% of the gap), and the largest 1.9 eV. Counting unstable charges too, 27 of 424 states fell by over 0.1 eV. This record's values include no such further random structures.", "To scale any error here, 0.1 eV is 1.9% of this crystal's gap in HSE06. The tests and other runs of ours that the methods' notes cite mostly used earlier builds of the programs."], "on r²SCAN": ["Aligned by the mean electrostatic potential, HSE06's valence-band top lies 0.62 eV below r²SCAN's, and its conduction-band bottom 0.05 eV above r²SCAN's, whose gap is 4.67 eV with the supercell's settings. Unless it is said below, a deep level stays put while those edges move, so its depth changes by that edge's shift.", "With r²SCAN, VASP also relaxed the states that are stable or nearly so in a larger supercell, of 128 atoms whose images lie 11.9 Å apart, and corrected them likewise. That changed their energies by +0.02 eV at +1 with the hole trapped, +0.05 eV at 0, +0.15 eV at −1 and +0.34 eV at −2. The results include those changes, while the structures and the relaxation that follows a capture are the first cell's. Any other charge takes the change of the nearest one that was repeated without a trapped carrier. Counting from the valence-band top, the first cell alone gave (+1/0) at 0.44 eV; (0/−1) at 5.05 eV; (−1/−2) at 5.08 eV. Not all of that is settled. A still larger cell might move (−1/−2) by up to as much again, either way.", "At a charge of 0, it has 4 N at 2.08 to 2.18 Å, where Al had 4 N at 1.87 to 1.95 Å. At a charge of −1, with one unpaired electron and 82% of the atoms' spin on one In, three N and one Sc, it has 4 N at 2.14 to 2.35 Å, where Al had 4 N at 1.87 to 1.95 Å. At a charge of −2, it has 4 N at 2.20 to 2.67 Å, where Al had 4 N at 1.87 to 1.95 Å, and one N atom has moved 0.9 Å away from the defect's site. At a charge of +1 the defect has the localised hole. It is shared by two N, which close from 2.95 to 2.73 Å and hold 37% and 24% of its orbital.", "These energies put the crystal 84 meV per atom above its competing phases of other formulas, so it is taken as level with them, which narrows the chemical potentials' range or fixes them.", "The following capture's numbers are only for information, and aren't settled, since the energy of one of its two charges isn't. At a charge of +1 the defect can capture an electron from the conduction-band bottom, which frees 4.88 eV. The atoms then move, by 1.3 amu^½ Å in mass-weighted distance, and give 0.62 eV to phonons, so the emission peaks at 4.26 eV. Of that relaxation, 0.20 eV is the correction for the cell's size, mostly for the ions' polarisation beyond it. The motion and its forces are only those within the cell. By the forces that set off that motion, the phonons' mean energy is 72 meV, and so the Huang–Rhys factor is 8.5. That makes the band 0.50 eV wide at half its height in the cold, and 0.53 eV at 300 K. The two states' parabolas cross 7.4 eV up, which is the classical barrier to capture without light. Any error in HSE06's gap passes into these energies.", "A hole traps itself beside it by 0.47 eV, and in the perfect crystal by 0.40 eV, so the defect hardly binds it, and the energy and levels at a charge of +1 aren't counted.", "These numbers aren't settled, and are only for information. With the Fermi level at the valence-band top, the formation energy came out at 2.23 eV at a charge of +2 and 0.63 eV at +1. A localised carrier's energy is from an orbital of the distorted cell without it, and moves with its band edge from r²SCAN to HSE06. Counted from the valence-band top, the runs put the level (+1/0) at 0.47 eV.", "N₂ is taken as no richer than at 1000 K and 1 bar, and all else is at 0 K. No growth is in equilibrium with so unstable a crystal. ", "The size correction reaches 2.1 eV in the first supercell, so the energy at a charge of −4 is less sure. The charge −1 is stable by only 0.06 eV, which is within this method's error, so it may not be stable at all. HSE06 often makes so wide a gap too narrow, by a few tenths of an eV or, in the widest, by over 2 eV, so levels may lie further from one edge or both than is given, and one just inside the true gap may be missed. The edges' error also passes into the formation energies of charged states, and of those with a shallow or localised carrier.", "The chemical potentials rest on energies at 0 K in r²SCAN, by our DFT code, of the elements, the host and any competing phases, each relaxed within its symmetry and searched for lower magnetic states in small cells. Those phases were picked from lists of known and predicted crystals by earlier calculations and learned potentials' estimates, so one may have been missed. Unmeasured cells that seem to be only the host with a little of the guest weren't counted."], "on HSE06": ["Our DFT code then relaxed the perfect cell and seven of the defect's structures in HSE06, on the same lattice. The perfect cell's atoms moved by up to 0.01 Å, which gained 0.01 eV, and the defect's structures were given the same moves beforehand. The valence-band top and the gap of 5.35 eV are HSE06's by our DFT code for the crystal's own cell, whose atoms were relaxed likewise, but on a k-mesh and with its symmetry kept. That hardly changed the gap.", "The study in r²SCAN has these doubts. A hole traps itself beside it by 0.47 eV, and in the perfect crystal by 0.40 eV, so the defect hardly binds it, and the energy and levels at a charge of +1 aren't counted. The hybrid started only from its structures, so a level beside a charge of +1 isn't settled here either.", "At each structure's end our DFT code searched for a lower electronic state, with the net spin free. The atoms were held in that search, so it can miss a state that is lower only once they have moved. For the states that count it found none more than 0.03 eV lower.", "With r²SCAN, VASP also relaxed the states that are stable or nearly so in a larger supercell, of 128 atoms whose images lie 11.9 Å apart, and corrected them likewise. That changed their energies by +0.02 eV at +1, +0.05 eV at 0, +0.15 eV at −1 and +0.34 eV at −2. HSE06 wasn't run in that cell, and its energies at those charges are given the same changes. A still larger cell might move a level by up to as much again, either way. Any other charge takes the change of the nearest one that was repeated without a trapped carrier. Where its own hole is spread and not trapped, that state takes the change of the one without it.", "As the Fermi level rises through the gap, the defect's charge seems to go from +1 to 0, then −1, then −2. (+1/0) isn't settled, and came out 0.18 eV above the valence-band top and 5.17 eV below the conduction-band bottom. (0/−1) lies 5.16 eV above the valence-band top and 0.18 eV below the conduction-band bottom. (−1/−2) lies 5.19 eV above the valence-band top and 0.15 eV below the conduction-band bottom.", "Counting from the valence-band top, the study from r²SCAN's energies, in the same gap, has (+1/0) at 0.47 eV; (0/−1) at 5.15 eV; (−1/−2) at 5.26 eV. That study's energy at a charge of +1 isn't plain r²SCAN's, whose self-interaction tends to spread a carrier. The trapped hole's energy is taken from its orbital, as calculated in the same structure without that carrier. Not all of that study's levels are settled.", "At a charge of 0, it has 4 N at 2.09 to 2.18 Å, where Al had 4 N at 1.88 to 1.95 Å. At a charge of +1, with one unpaired electron and 71% of the atoms' spin on two N, it has 4 N at 2.07 to 2.16 Å, where Al had 4 N at 1.88 to 1.95 Å. At a charge of −1, with one unpaired electron and 68% of the atoms' spin on one In, one Sc and three N, it has 4 N at 2.14 to 2.34 Å, where Al had 4 N at 1.88 to 1.95 Å. At a charge of −2, it has 3 N at 2.20 to 2.52 Å, where Al had 4 N at 1.88 to 1.95 Å (of which 1 N is now 2.69 Å away), and one N atom has moved 0.9 Å away from the defect's site.", "The defect's own relaxation in HSE06 gained 0.01 eV at +2, 0.01 eV at +1, 0.01 eV at 0, 0.01 eV at −1, 0.01 eV at −2, 0.01 eV at −3 and 0.01 eV at −4. With self-interaction taken out, the study in r²SCAN traps a hole 0.47 eV from the valence-band top, at a charge of +1. Methods can differ by half an eV or more on such a carrier, even on one structure.", "At a charge of −1 the defect can capture a hole from the valence-band top, which frees 5.16 eV. The atoms then move, by 2.4 amu^½ Å in mass-weighted distance, and give 0.99 eV to phonons, so the emission peaks at 4.17 eV. Of that relaxation, 0.22 eV is the correction for the cell's size, mostly for the ions' polarisation beyond it. The motion and its forces are only those within the cell. By the forces that set off that motion, the phonons' mean energy is 65 meV, and so the Huang–Rhys factor is 15. That makes the band 0.60 eV wide at half its height in the cold, and 0.65 eV at 300 K. The two states' parabolas cross 4.4 eV up, which is the classical barrier to capture without light. Any error in HSE06's gap passes into these energies. Stiff modes rule the phonons' mean energy, so the Huang–Rhys factor is a lower bound. This hybrid's light, as it's calculated here, wasn't checked against measurement.", "The charge −1 is stable by only 0.02 eV, which is within this method's error, so it may not be stable at all. HSE06 often makes so wide a gap too narrow, by a few tenths of an eV or, in the widest, by over 2 eV, so levels may lie further from one edge or both than is given, and one just inside the true gap may be missed.", "The search can miss holes that are trapped on separate anions, and the hybrid was given a further start for them only where its notes say so, on one choice of atoms. So a state with several holes may lie lower than any here, by some tenths of an eV or more, which would move or add levels on the valence band's side."], "on DD-RSH-CAM": ["Our DFT code then relaxed the perfect cell and eight of the defect's structures in DD-RSH-CAM, on the same lattice. The perfect cell's atoms moved by up to 0.01 Å, which gained 0.01 eV, and the defect's structures were given the same moves beforehand. The valence-band top and the gap of 6.00 eV are DD-RSH-CAM's by our DFT code for the crystal's own cell, whose atoms were relaxed likewise, but on a k-mesh and with its symmetry kept. That hardly changed the gap. DD-RSH-CAM's share of exact exchange falls from 100% at short range to 22% at long range, which is the inverse of the crystal's electronic permittivity, and is half way between at 0.3 Å.", "The study in r²SCAN has these doubts. A hole traps itself beside it by 0.47 eV, and in the perfect crystal by 0.40 eV, so the defect hardly binds it, and the energy and levels at a charge of +1 aren't counted. The hybrid started only from its structures, so a level beside a charge of +1 isn't settled here either.", "At each structure's end our DFT code searched for a lower electronic state, with the net spin free. The atoms were held in that search, so it can miss a state that is lower only once they have moved. For the states that count it found none more than 0.03 eV lower.", "With r²SCAN, VASP also relaxed the states that are stable or nearly so in a larger supercell, of 128 atoms whose images lie 11.9 Å apart, and corrected them likewise. That changed their energies by +0.02 eV at +1, +0.05 eV at 0, +0.15 eV at −1 and +0.34 eV at −2. DD-RSH-CAM wasn't run in that cell, and its energies at those charges are given the same changes. A still larger cell might move a level by up to as much again, either way. Any other charge takes the change of the nearest one that was repeated without a trapped carrier. Where its own hole is spread and not trapped, that state takes the change of the one without it.", "As the Fermi level rises through the gap, the defect's charge seems to go from +1 to 0, then −1, then −2. (+1/0) isn't settled, and came out 0.69 eV above the valence-band top and 5.31 eV below the conduction-band bottom. (0/−1) lies 5.71 eV above the valence-band top and 0.30 eV below the conduction-band bottom. (−1/−2) lies 5.79 eV above the valence-band top and 0.22 eV below the conduction-band bottom.", "Counting from the valence-band top, the study from r²SCAN's energies, in HSE06's gap of 5.3 eV, has (+1/0) at 0.47 eV; (0/−1) at 5.15 eV; (−1/−2) at 5.26 eV. That puts (+1/0) 4.88 eV, (0/−1) 0.20 eV and (−1/−2) 0.08 eV below HSE06's conduction-band bottom. That study's energy at a charge of +1 isn't plain r²SCAN's, whose self-interaction tends to spread a carrier. The trapped hole's energy is taken from its orbital, as calculated in the same structure without that carrier. Not all of that study's levels are settled.", "At a charge of 0, it has 4 N at 2.09 to 2.18 Å, where Al had 4 N at 1.87 to 1.96 Å. At a charge of +1, with one unpaired electron and 61% of the atoms' spin on one N, it has 4 N at 2.09 to 2.17 Å, where Al had 4 N at 1.87 to 1.96 Å. At a charge of −1, with one unpaired electron and 69% of the atoms' spin on one In, three N and one Sc, it has 4 N at 2.14 to 2.34 Å, where Al had 4 N at 1.87 to 1.96 Å. At a charge of −2, it has 3 N at 2.20 to 2.52 Å, where Al had 4 N at 1.87 to 1.96 Å (of which 1 N is now 2.71 Å away), and one N atom has moved 0.9 Å away from the defect's site.", "The defect's own relaxation in DD-RSH-CAM gained 0.02 eV at +2, 0.05 eV at +1, 0.01 eV at 0, 0.01 eV at −1, 0.01 eV at −2, 0.01 eV at −3 and 0.02 eV at −4. With self-interaction taken out, the study in r²SCAN traps a hole 0.47 eV from the valence-band top, at a charge of +1. Methods can differ by half an eV or more on such a carrier, even on one structure.", "The following capture's numbers are only for information, and aren't settled, since its level isn't. At a charge of +1 the defect can capture an electron from the conduction-band bottom, which frees 5.31 eV. The atoms then move, by 1.4 amu^½ Å in mass-weighted distance, and give 0.78 eV to phonons, so the emission peaks at 4.53 eV. Of that relaxation, 0.17 eV is the correction for the cell's size, mostly for the ions' polarisation beyond it. The motion and its forces are only those within the cell. By the forces that set off that motion, the phonons' mean energy is 74 meV, and so the Huang–Rhys factor is 11. That makes the band 0.57 eV wide at half its height in the cold, and 0.60 eV at 300 K. The two states' parabolas cross 6.6 eV up, which is the classical barrier to capture without light. Any error in DD-RSH-CAM's gap passes into these energies.", "The charge −1 is stable by only 0.04 eV, which is within this method's error, so it may not be stable at all.", "The search can miss holes that are trapped on separate anions, and the hybrid was given a further start for them only where its notes say so, on one choice of atoms. So a state with several holes may lie lower than any here, by some tenths of an eV or more, which would move or add levels on the valence band's side."]}, "run_times": ["HSE06 single point, with a search for lower states, in our DFT code, 2 runs (64 atoms): 79 to 113 s each on 8 vCPUs (AMD EPYC, Intel Xeon).", "HSE06 relaxation, with a search for lower states, in our DFT code, 8 runs (64 atoms): 65 to 678 s each on 8 vCPUs (AMD EPYC, Intel Xeon).", "HSE06 band edges of the host in our DFT code (16 atoms): 15 s on 16 vCPUs (AMD EPYC).", "HSE06 relaxation of the host's own cell in our DFT code (16 atoms): 73 s on 8 vCPUs (Intel Xeon).", "HSE06 band edges of the host in our DFT code (16 atoms): 43 s on 8 vCPUs (AMD EPYC).", "DD-RSH-CAM single point, with a search for lower states, in our DFT code, 2 runs (64 atoms): 109 to 198 s each on 8 vCPUs (AMD EPYC, Intel Xeon).", "DD-RSH-CAM relaxation, with a search for lower states, in our DFT code, 9 runs (64 atoms): 95 to 3,446 s each on 8 vCPUs (AMD EPYC, Intel Xeon).", "DD-RSH-CAM band edges of the host in our DFT code (16 atoms): 23 s on 16 vCPUs (AMD EPYC).", "DD-RSH-CAM relaxation of the host's own cell in our DFT code (16 atoms): 127 s on 8 vCPUs (Intel Xeon).", "DD-RSH-CAM band edges of the host in our DFT code (16 atoms): 192 s on 8 vCPUs (Intel Xeon).", "HSE06 single point of a reference in our DFT code, 2 runs (1 atoms): 12 to 24 s each on 8 vCPUs (AMD EPYC).", "r²SCAN single point, with a search for lower states, in our DFT code, 5 runs (64 atoms): 20 to 94 s each on 8 vCPUs (AMD EPYC, Intel Xeon).", "r²SCAN single point of a reference in our DFT code, 2 runs (1 atoms): 3 to 5 s each on 8 vCPUs (AMD EPYC).", "G₀W₀ of the host in our DFT code (16 atoms): 19 s on 16 vCPUs (AMD EPYC).", "G₀W₀ of a doped supercell in our DFT code, 2 runs (64 atoms): 93 to 107 s each on 16 vCPUs (AMD EPYC)."]}